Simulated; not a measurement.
{"formula": "NaAgPuCl6", "space_group": "P-31c", "property": "orbital make-up of the electronic states", "method": {"name": "r²SCAN+U (U = 1 eV on Pu), with Löwdin's projections of the states", "program": "dft", "known_error": "We haven't tested it with a U on an f shell, and without a U another choice of orbitals often changes a share by 10 to 60% of itself, and typically moves a centre by 0.1 eV, or by 0.3 for an early metal's d and 0.7 for a metal's p."}, "notes": ["The DFT code projects the states on free atoms' orbitals, made orthogonal by Löwdin's method, and our own script averages over energy, so counts and shares are approximate.", "A shell's centre is the mean energy of the middle 80% of its filled states, over all its element's atoms, and its marks are the means around their 10% and 90% points. Its count includes its share of the bonds, so a formally empty shell has one too.", "Energies are from the valence-band top, and states are counted down to −12 eV, or −17 for Pu 6d and Cl 3p. A shell may have gaps between its marks, so its centre is a mean and needn't be a level. Weight in a distant band can pull a mark far out, and the centre too.", "The U lowers the filled states of the shell that it acts on and raises the empty ones, so these figures depend on its size.", "In reality the 5f states of Pu are much changed by spin–orbit coupling and by correlation, which are left out, so their figures are only a rough guide.", "The shares of the highest filled and the lowest empty state are means over any states that are degenerate with them. Those within 0.3 eV can differ, since a flatter band nearby can outweigh that state.", "The rest of the states lies in shells that aren't named, such as most elements' outer s, or in no orbital, as between the atoms. Most metals' empty p shells aren't projected on, so their neighbours' counts and shares take in part of that weight.", "The d shell of Pu is wide enough to take in part of the neighbours' states, so its weight in the filled states can be too high.", "The remaining notes are on the crystal's structure and ground state.", "r²SCAN+U can choose the wrong magnetic order, or give one to a crystal that really has none."], "caution": "The crystal's structure or ground state is in some doubt; see the notes after the results.", "structure": {"cell": {"a": 6.838, "c": 11.864}, "sites": [["Na", "2c", "1/3", "2/3", 0.25], ["Ag", "2b", 0, 0, 0], ["Pu", "2d", "2/3", "1/3", 0.25], ["Cl", "12i", 0.0186, 0.3476, 0.6263]], "relaxed_in": "r²SCAN+U (U = 1 eV on Pu)", "starting_structure": "a calculated one from the Alexandria database"}, "values": {"filled_shells": {"Ag 4d": {"electrons_per_atom": 9.9, "centre_eV": -1.38, "lower_mark_eV": -3.0, "upper_mark_eV": -0.2}, "Pu 6d": {"electrons_per_atom": 2.2, "centre_eV": null, "lower_mark_eV": null, "upper_mark_eV": -1.7}, "Pu 5f": {"electrons_per_atom": 4.8, "centre_eV": -2.02, "lower_mark_eV": -2.9, "upper_mark_eV": -0.7}, "Cl 3p": {"electrons_per_atom": 5.4, "centre_eV": -2.1, "lower_mark_eV": -3.4, "upper_mark_eV": -0.8}}, "shares_within_0.3_eV_of_the_valence_band_top_percent": {"Ag 4d": 51, "Cl 3p": 40, "Pu 5f": 6, "Pu 6d": 1, "the rest": 2}, "shares_within_0.3_eV_of_the_conduction_band_bottom_percent": {"Pu 5f": 84, "Cl 3p": 13, "Ag 4d": 1, "the rest": 2}, "shares_of_the_highest_filled_state_percent": {"Ag 4d": 44, "Cl 3p": 41, "Pu 5f": 12, "the rest": 2}, "shares_of_the_lowest_empty_state_percent": {"Pu 5f": 93, "Cl 3p": 5, "the rest": 2}, "other_spins_edge_below_the_valence_band_top_eV": 0.01, "other_spins_edge_above_the_conduction_band_bottom_eV": 1.14, "top_and_bottom_have_opposite_spins": false}, "ground_state": {"method": "r²SCAN+U", "program": "dft", "energy_above_hull_meV_per_atom": 7, "magnetic_order": "ferromagnetic", "kind_of_order_is_decided_in_this_method": false}, "notes_on_the_results": {"notes": ["Part of Pu 6d lies far down, among the s bands, which pull its lower mark down to −14.4 eV, and can pull its centre too, which comes out at −5.38 eV, so neither is given as a value.", "The remaining notes are on the crystal's structure and ground state.", "The ground state's moments on plutonium are the spins alone, without the orbital moments that spin–orbit coupling brings. The real moments on plutonium, and their order, may be quite different, or they may vanish.", "The magnetic order is undecided, since the lowest states are too close to rank with confidence.", "An order of the f orbitals strains the crystal by up to 0.7% and shifts atoms by up to 0.05 Å, which is averaged out in the structure that is given.", "The electrons with a U may settle in several states, and this is the lowest that a search found in this cell."]}, "run_times": {"this_property": ["r²SCAN+U single point with density of states (18 atoms, 75 k-points, 500-point k-mesh for the density of states, spin-polarised): 6.5 min on 16 vCPUs (Intel Xeon)."]}}